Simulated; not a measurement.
{"formula": "TiTa2C3", "space_group": "Immm", "property": "thermal expansion", "method": {"name": "the quasi-harmonic approximation to first order (Grüneisen's relation), by finite displacements in r²SCAN", "program": "The DFT code for the forces and stresses, with our own scripts for the phonons and their sums", "known_error": "In our test of r²SCAN on 24 metals, mostly elements, the mean coefficient near 300 K was typically 10% from the measured one, and nine in ten were within 27%, while along an axis r²SCAN and PBEsol differed by up to 7 × 10⁻⁶/K in seven metals, and by 17 in a layered one."}, "notes": ["The phonons are frozen waves at 4 special wavevectors, in supercells of up to 12 atoms, with the crystal pulled and pushed by up to 0.8%.", "The modes and the stiffness are kept as at 0 K, so above 300 K a real crystal's coefficient usually rises further than these do.", "The full quasi-harmonic approximation, which lets the crystal soften as it swells and here, as a simplification, takes each frequency as a straight line in the strain, is no surer than the first order.", "In our test, a finer set of wavevectors typically moved the Grüneisen parameter of a group of modes by under 0.1, but by up to 0.4, and its mean frequency by up to 6%.", "The listed modes are at the volume of 0 K, and their Grüneisen parameters are for pressure from all sides. A single mode's is less sure than a group's, above all at a low frequency.", "In a metal the axes are much less sure than their mean.", "Left out are defects, melting and other changes of phase, and any anharmonicity beyond the modes' shift with strain.", "A mean coefficient is over the directions, and at one temperature unless a range is named. The bulk moduli are Reuss's bound. Those at 0 and 300 K are the static lattice's at those temperatures' volumes, so they have only the softening that comes from swelling. The modes are grouped by frequency, and their Grüneisen parameters are weighted by heat capacity. Those, the thermal pressures and any compliances are at the volume of 0 K with zero-point motion, and the mean coefficient is the thermal pressure over three times the modulus there.", "Wavevectors q are in the reciprocal axes of the conventional cell.", "The values leave out spin–orbit coupling."], "values": {"mean_linear_expansion_at_300_K_1e-6_per_K": 5.8, "expansion_by_axis_at_300_K_1e-6_per_K": {"a": 6.4, "b": 5.4, "c": 5.5}, "thermal_pressure_by_axis_at_300_K_MPa_per_K": {"a": 5.6, "b": 5.2, "c": 5.2}, "compliances_at_0_K_per_TPa": {"S11": 1.9, "S22": 1.55, "S33": 1.92, "S12": -0.24, "S13": -0.56, "S23": -0.25}, "mean_linear_expansion_by_temperature_1e-6_per_K": {"100 K": 2.8, "200 K": 4.6, "300 K": 5.8, "400 K": 6.4, "500 K": 6.8, "700 K": 7.2, "1000 K": 7.5, "1300 K": 7.6}, "mean_linear_expansion_from_300_to_1000_K_1e-6_per_K": 7.0, "fully_quasi_harmonic_expansion_at_300_K_1e-6_per_K": 6.0, "mean_gruneisen_parameter_at_300_K": 1.91, "mean_frequency_by_half_of_the_modes_cm-1": {"lower": 182, "upper": 605}, "gruneisen_parameter_by_half_of_the_modes": {"lower": 2.1, "upper": 1.5}, "part_of_mean_expansion_by_half_of_the_modes_1e-6_per_K": {"lower": 4.1, "upper": 1.7}, "thermal_pressure_at_300_K_MPa_per_K": 5.3, "zero_point_swelling_percent_of_volume": 0.57, "volume_at_300_K_Å3_per_atom": 10.9, "density_at_300_K_g_per_cm3": 11.32, "static_bulk_modulus_GPa": 313, "bulk_modulus_at_0_K_GPa": 307, "bulk_modulus_at_300_K_GPa": 304, "heat_capacity_at_constant_pressure_at_300_K_J_per_K_mol_atoms": 18.5, "specific_heat_at_300_K_J_per_g_K": 0.249, "electrons_part_of_heat_capacity_J_per_K_mol_atoms": 0.2, "calculated_wavevectors": [{"at": "q = (0, 0, 1)", "percent_of_zone": 25.0, "modes_as_cm-1_and_gruneisen_parameter": [[93, 3.5], [109, 0.7], [119, 3.0], [146, 1.3], [161, 1.4], [163, 1.8], [229, 1.86], [268, 1.98], [270, 1.46], [546, 1.52], [547, 1.67], [563, 1.61], [568, 2.0], [571, 1.59], [607, 1.51], [623, 1.63], [633, 1.5], [654, 1.47]]}, {"at": "q = (0, 1/2, 1/2)", "percent_of_zone": 25.0, "modes_as_cm-1_and_gruneisen_parameter": [[107, 2.9], [115, 2.9], [117, 3.4], [120, 1.4], [157, 1.7], [157, 2.1], [212, 1.94], [252, 2.07], [284, 1.74], [541, 1.4], [542, 1.75], [551, 1.68], [559, 1.67], [603, 1.56], [637, 1.54], [637, 1.57], [654, 1.47], [722, 1.31]]}, {"at": "q = (1/2, 0, 1/2)", "percent_of_zone": 25.0, "modes_as_cm-1_and_gruneisen_parameter": [[126, 2.9], [151, 2.3], [152, 1.4], [158, 1.4], [178, 1.7], [187, 1.9], [255, 2.4], [288, 1.12], [299, 2.01], [537, 1.42], [568, 1.64], [579, 1.5], [583, 1.81], [592, 1.43], [596, 1.75], [625, 1.35], [645, 1.5], [681, 1.42]]}, {"at": "q = (1/2, 1/2, 0)", "percent_of_zone": 25.0, "modes_as_cm-1_and_gruneisen_parameter": [[117, 3.4], [119, 3.1], [122, 3.2], [165, 1.8], [169, 2.4], [185, 1.63], [255, 1.96], [260, 2.3], [302, 1.9], [554, 1.31], [577, 1.51], [582, 1.51], [586, 1.47], [623, 1.41], [644, 1.55], [649, 1.51], [672, 1.41], [728, 1.32]]}]}, "structure": {"cell": {"a": 3.129, "b": 4.416, "c": 9.382}, "sites": [["Ti", "2a", 0, 0, 0], ["Ta", "4i", 0, 0, 0.3353], ["C", "2d", 0.5, 0, 0.5], ["C", "4j", 0.5, 0, 0.1646]], "relaxed_in": "r²SCAN", "starting_structure": "a calculated one from the Alexandria database"}, "ground_state": {"method": "r²SCAN", "program": "dft", "energy_above_hull_meV_per_atom": 0, "magnetic_order": "none"}, "notes_on_the_results": {"notes": ["The wavevectors were chosen by the learned potentials PET-OMAD and PET-MAD, which give 6.4 and 8.3 × 10⁻⁶/K for the mean coefficient at 300 K, on structures that the potentials relaxed and DFT didn't. In our tests such a set typically missed a denser one's mean coefficient by 1%, and one time in ten by 4%, and an axis by three times as much.", "No mode at these wavevectors has a negative Grüneisen parameter.", "In DFT the crystal has no imaginary mode at the wavevectors that were calculated for these numbers, near the volume that zero-point motion gives it. The electrons are smeared by 0.25 eV, which can hide an instability that comes from states near the Fermi level. The crystal is stable throughout the zone in the learned potentials PET-OMAD, PET-MAD and PET-OMat, on structures that the potentials relaxed and DFT didn't.", "A separate calculation of its harmonic spectrum, by frozen waves, found no imaginary mode at its own wavevectors."]}, "run_times": {"this_property": ["The learned potential PET-OMAD, relaxation, and quasi-harmonic phonons in supercells (6-atom unit cell): 2.0 min on 4 vCPUs (Intel Xeon).", "The learned potential PET-MAD, relaxation, and quasi-harmonic phonons in supercells (6-atom unit cell): 2.4 min on 4 vCPUs (Intel Xeon).", "The learned potential PET-OMat, relaxation, and quasi-harmonic phonons in supercells (6-atom unit cell): 1.9 min on 4 vCPUs (Intel Xeon).", "r²SCAN single point, 20 runs (6 atoms, 1,536 k-points): 25 to 30 s each on 4 vCPUs (Intel Xeon), summing to 8.9 min.", "r²SCAN single point, 138 runs (12 atoms): from 6 s to 30 s (both of those: 216 k-points) on 16 vCPUs, summing to 33 min.", "Together these used 9.8 vCPU-hours."]}}